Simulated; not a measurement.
{"what": "Decomposition of Ir(acac)(cod) in the gas", "formula": "IrC13H19O2", "abbreviations": {"acac": "acetylacetonate, C5H7O2", "cod": "1,5-cyclooctadiene, C8H12"}, "about": "The first step by which one uncharged molecule falls into two, in the gas, which competes with atomic layer deposition. Routes of several steps, chains of radicals, reactions between molecules and those on surfaces weren't searched, and any of them can be far faster. The molecule is a precursor, a co-reactant or a possible by-product of a cycle that deposits a conductor, and may never have been made. Formulas show which atoms are joined, and no multiple bonds.", "method": {"program": "The DFT code, in Gaussian basis sets, with all electrons and scalar relativity (X2C), but for the values that are marked as in plane waves.", "search": "The learned potential OrbMol-v2 searched each species' shapes, conformers and spins. It also ranked the breaking of every bond outside a ring, and the usual eliminations, in which an atom or group moves through a ring of up to six to another that then leaves. It sought the saddles of up to six with low products. DFT followed the loss of each ligand from a metal, and what the potential found likeliest of the rest. Retro-ene steps, those that break two bonds of a ring, and most within one alkyl group weren't searched.", "structures": "The lowest few forms of each low spin, and the saddles, were relaxed in PBE0-D3(BJ), which also gave the harmonic vibrations. That used x2c-TZVPPall on C and H, and the energies' basis on other atoms.", "energies": "Single points on those structures, each with a search for lower electronic states, in x2c-TZVPPall (quadruple zeta from K on) with added diffuse functions, and with no counterpoise correction. Open shells are unrestricted, and so is a singlet where that lowers it. Each species has the spin that is lowest in ωB97M-V, which is the main method, and a saddle has the molecule's. ωB97M(2) is a double hybrid, which can fail badly for a partly filled d shell.", "CCSD(T)": "On restricted Hartree–Fock orbitals, in x2c-TZVPPall, plus MP2's change on going to x2c-QZVPPall with added diffuse functions. Hf to Hg instead have cc-pwCVTZ-PP and cc-pwCVQZ-PP, with core potentials. The valence is correlated, with any shells just under it. It isn't extrapolated to a complete basis.", "plane_waves": "Four functionals that are used on metals' surfaces are shown for comparison, and enter no rate. They are PAW single points on the same structures and spins, with 10 Å or more between periodic images, and cutoffs centred on 510 or 570 eV. RPBE has no dispersion, and optB88-vdW is close kin to rev-vdW-DF2, so their agreement shows little.", "thermal_terms": "An ideal gas of rigid rotors with unscaled harmonic vibrations, in one conformer. The entropy of modes under about 100 cm⁻¹ is damped by Grimme's formula. All the methods share these terms, and the spin–orbit shift.", "charges_and_bond_orders": "Intrinsic charges come from the DFT code's own form of intrinsic atomic orbitals, and bond orders are Wiberg–Mayer indices in similar orbitals.", "rates": "A channel with a saddle has transition-state theory's rate, with no tunnelling. One without is a rough ceiling, as no path was calculated: the equilibrium constant, times the rate at which its products would rejoin at every collision of hard spheres 5 Å across. That ceiling and kT/h cap every channel. A barrier to rejoining, a change of spin or the need to line up can make the real rate lower by powers of ten. Each is then slowed to 100 Pa of N2 by Lindemann and Hinshelwood's formula, with strong collisions and harmonic states. They're forward rates alone, and an error of 10 kJ/mol changes one 8-fold at 300 °C. The shared entropies' error can be tenfold too, and isn't in the spread."}, "check_against_measurements": "A check on 9 measured activation energies (of β-hydride elimination from alkyls of B, Al and Ga, and of the decay of SiH4, Si2H6 and GeH4) missed its marks, as only 5 gave a saddle in PBE0. With ωB97M-V added for such saddles, 9 of the same cases give one, and ωB97M-V is off by a mean of 10 kJ/mol (6.3%), and most on Si2H6, whose saddle lies under its products. Its changes between like molecules are 83% off, and too few are clear for a verdict. On 36 measured main-group bond enthalpies (nearly all to H, halogens or alkyls, and none of them to Ga or In), ωB97M-V is off by a mean of 10 kJ/mol (3.1%), and passes the marks that were set beforehand. On 25 measured binding enthalpies of neutral ligands (mostly CO on transition metals, and amines and ethers on group 13), ωB97M-V is off by a mean of 13 kJ/mol (12%), and misses the marks that were set beforehand. On 30 measured transition metals' bond enthalpies (nearly all to F, Cl or methyl, and none of them to Zr or Hf), ωB97M-V is off by a mean of 18 kJ/mol (4.8%), and passes the marks that were set beforehand. Those had too few cases like this molecule's fastest channel to check it. Against 5 measured rates of silanes' and aluminium alkyls' eliminations at high pressure, the rates were off by a mean factor of 18.1 in ωB97M-V, 19.8 in PBE0-D3(BJ) and 86.0 in r²SCAN-D4. As free-energy barriers, in ωB97M-V, 8 differences between them of over 0.2 eV (0.68 on average) were 29% off, and 100% had the right sign. So ωB97M-V missed our pass mark (tenfold, with differences under 50% off and 85% right in sign). No transition metal's rate was checked, nor the slowing at low pressure.", "searched": {"starts_of_the_molecule": 42, "channels_ranked_by_the_learned_potential": 10, "saddles_sought": 1, "saddles_that_it_found": 1}, "doubts": ["A cyclic diene can pass its hydrogens to the metal and on to another ligand, or lose them as H2, in several steps, which the total lacks."], "channels": [{"reaction": "Ir(acac)(cod) → Ir(CH3)(cod) + CH3C(O)CHCO", "how": "C moves from C to Ir, in a form in which a ligand has partly or wholly let go of the metal", "products_less_the_molecule": {"enthalpy_at_298_K_kJ_per_mol": {"ωB97M-V": 317.3, "PBE0-D3(BJ)": 316.5, "r²SCAN-D4": 313.9, "ωB97M(2)": 325.3, "CCSD(T)": 317.6}, "agreement": "They agree on its sign, and span 11 kJ/mol, or 4% of ωB97M-V's.", "the_same_in_plane_waves": {"rev-vdW-DF2": 296.4, "r²SCAN+rVV10": 318.0, "optB88-vdW": 297.3, "RPBE": 228.3}, "spin–orbit_shift_within_those_kJ_per_mol (self-consistent two-component PBE0's)": -2.4, "PBE0-D3(BJ)_entropy_at_298_K_and_1_bar_J_per_mol_K": 226}, "saddle": {"notes": "It's the lowest of 24 tries with the learned potential, refined in PBE0-D3(BJ). Only the potential's own saddle, which lies close by, was followed downhill to both sides. At the saddle these bonds of the molecule are already open: Ir–O (3.14 Å). So it may join an isomer of the molecule to a complex of the products. The opening's own barrier wasn't calculated, which makes the rate a ceiling for this route, and another molecule's saddle may be of another kind. In ωB97M-V's enthalpy it lies below the separate products.", "over_the_molecule": {"enthalpy_at_298_K_kJ_per_mol": {"ωB97M-V": 180.7, "PBE0-D3(BJ)": 171.2, "r²SCAN-D4": 158.3, "ωB97M(2)": 171.0, "CCSD(T)": 171.8}, "agreement": "They agree on its sign, and span 22 kJ/mol, or 12% of ωB97M-V's.", "the_same_in_plane_waves": {"rev-vdW-DF2": 148.1, "r²SCAN+rVV10": 156.7, "optB88-vdW": 151.7, "RPBE": 164.8}, "spin–orbit_shift_within_those_kJ_per_mol (self-consistent two-component PBE0's)": -0.4, "PBE0-D3(BJ)_entropy_at_298_K_and_1_bar_J_per_mol_K": -10}, "in_PBE0-D3(BJ)": {"imaginary_wavenumber_cm⁻¹": 373, "breaking": [{"bond": "C–C", "length_Å": 1.878, "PBE0_order": 0.6}, {"bond": "Ir–O", "length_Å": 2.05, "PBE0_order": 0.39}], "forming": [{"bond": "Ir–C", "length_Å": 2.159, "PBE0_order": 0.33}], "atoms_Å": "Ir 0.000 0.000 0.000; C -3.977 1.121 0.907; H -3.849 1.248 1.984; H -4.527 1.970 0.505; H -4.561 0.210 0.759; C -2.644 0.962 0.256; O -1.936 -0.035 0.674; C -2.194 1.813 -0.718; H -2.733 2.708 -0.998; C -0.984 1.529 -1.429; C -0.842 -0.264 -1.970; H -0.220 -0.155 -2.853; H -0.586 -1.249 -1.477; H -1.895 -0.361 -2.217; O -0.368 2.252 -2.163; C 0.637 -0.345 1.968; H -0.213 -0.725 2.529; C 0.634 1.049 1.699; H -0.217 1.611 2.076; C 1.897 1.856 1.476; H 1.759 2.859 1.880; H 2.717 1.410 2.044; C 2.252 1.954 -0.011; H 3.328 2.119 -0.144; H 1.748 2.818 -0.447; C 1.810 0.750 -0.802; H 1.661 0.952 -1.858; C 2.004 -0.586 -0.414; H 1.983 -1.328 -1.209; C 2.785 -0.990 0.822; H 3.536 -0.228 1.036; H 3.339 -1.906 0.611; C 1.871 -1.205 2.030; H 1.544 -2.247 2.053; H 2.419 -1.037 2.966"}}, "ceiling_on_the_forward_rate_at_300_°C": {"log10_per_s_in_100_Pa_of_N2": {"ωB97M-V": -7.2, "PBE0-D3(BJ)": -7.1, "r²SCAN-D4": -6.9, "ωB97M(2)": -7.9, "CCSD(T)": -7.2}, "in_ωB97M-V": {"at_high_pressure": {"log10_per_s": -7.2, "Arrhenius_energy_kJ_per_mol": 319, "log10_of_the_prefactor_per_s": 21.9}, "log10_of_the_share_of_10_Pa_of_this_reactant_that_this_step_alone_would_split_at_equilibrium": -6.4}}}, {"reaction": "Ir(acac)(cod) → Ir(cyclo[CH2CH2CHCHCH2CHCHCH])(acac) + H", "how": "a covalent bond breaks", "products_less_the_molecule": {"enthalpy_at_298_K_kJ_per_mol": {"ωB97M-V": 380.5, "PBE0-D3(BJ)": 365.4, "r²SCAN-D4": 357.4, "ωB97M(2)": 382.6}, "agreement": "They agree on its sign, and span 25 kJ/mol, or 7% of ωB97M-V's.", "the_same_in_plane_waves": {"rev-vdW-DF2": 369.0, "r²SCAN+rVV10": 357.7, "optB88-vdW": 365.4, "RPBE": 346.5}, "spin–orbit_shift_within_those_kJ_per_mol (self-consistent two-component PBE0's)": -1.1, "PBE0-D3(BJ)_entropy_at_298_K_and_1_bar_J_per_mol_K": 130}, "ceiling_on_the_forward_rate_at_300_°C": {"log10_per_s_in_100_Pa_of_N2": {"ωB97M-V": -17.2, "PBE0-D3(BJ)": -15.8, "r²SCAN-D4": -15.1, "ωB97M(2)": -17.4}, "in_ωB97M-V": {"at_high_pressure": {"log10_per_s": -17.2, "Arrhenius_energy_kJ_per_mol": 383, "log10_of_the_prefactor_per_s": 17.8}, "log10_of_the_share_of_10_Pa_of_this_reactant_that_this_step_alone_would_split_at_equilibrium": -11.9}}}, {"reaction": "Ir(acac)(cod) → Ir(acac) + cod", "how": "a ligand leaves the metal", "products_less_the_molecule": {"enthalpy_at_298_K_kJ_per_mol": {"ωB97M-V": 478.2, "PBE0-D3(BJ)": 491.6, "r²SCAN-D4": 494.9, "ωB97M(2)": 515.3, "CCSD(T)": 496.1}, "agreement": "They agree on its sign, and span 37 kJ/mol, or 8% of ωB97M-V's.", "the_same_in_plane_waves": {"rev-vdW-DF2": 469.0, "r²SCAN+rVV10": 501.6, "optB88-vdW": 456.0, "RPBE": 393.8}, "spin–orbit_shift_within_those_kJ_per_mol (self-consistent two-component PBE0's)": -11.5, "PBE0-D3(BJ)_entropy_at_298_K_and_1_bar_J_per_mol_K": 214}, "ceiling_on_the_forward_rate_at_300_°C": {"log10_per_s_in_100_Pa_of_N2": {"ωB97M-V": -22.7, "PBE0-D3(BJ)": -23.9, "r²SCAN-D4": -24.2, "ωB97M(2)": -26.0, "CCSD(T)": -24.3}, "in_ωB97M-V": {"at_high_pressure": {"log10_per_s": -22.7, "Arrhenius_energy_kJ_per_mol": 477, "log10_of_the_prefactor_per_s": 20.8}, "log10_of_the_share_of_10_Pa_of_this_reactant_that_this_step_alone_would_split_at_equilibrium": -14.1}}}, {"reaction": "Ir(acac)(cod) → Ir(cod) + acac", "how": "a ligand leaves the metal", "products_less_the_molecule": {"enthalpy_at_298_K_kJ_per_mol": {"ωB97M-V": 491.8, "PBE0-D3(BJ)": 482.2, "r²SCAN-D4": 491.1, "ωB97M(2)": 514.8, "CCSD(T)": 496.0}, "agreement": "They agree on its sign, and span 33 kJ/mol, or 7% of ωB97M-V's.", "the_same_in_plane_waves": {"rev-vdW-DF2": 478.1, "r²SCAN+rVV10": 492.8, "optB88-vdW": 475.5, "RPBE": 402.9}, "spin–orbit_shift_within_those_kJ_per_mol (self-consistent two-component PBE0's)": -5.1, "PBE0-D3(BJ)_entropy_at_298_K_and_1_bar_J_per_mol_K": 229}, "ceiling_on_the_forward_rate_at_300_°C": {"log10_per_s_in_100_Pa_of_N2": {"ωB97M-V": -23.0, "PBE0-D3(BJ)": -22.1, "r²SCAN-D4": -22.9, "ωB97M(2)": -25.1, "CCSD(T)": -23.4}, "in_ωB97M-V": {"at_high_pressure": {"log10_per_s": -23.0, "Arrhenius_energy_kJ_per_mol": 493, "log10_of_the_prefactor_per_s": 21.9}, "log10_of_the_share_of_10_Pa_of_this_reactant_that_this_step_alone_would_split_at_equilibrium": -14.3}}}], "these_channels_together": {"conditions": "10 Pa of the vapour in 100 Pa of N2. In ωB97M-V at 300 °C the fastest is Ir(acac)(cod) → Ir(CH3)(cod) + CH3C(O)CHCO, which has only a ceiling. It's for single molecules, with no oligomer counted.", "fastest_of_them_at_300_°C": "the same in every method", "log10_of_the_ceiling_on_the_forward_rate_per_s": {"100 °C": {"ωB97M-V": -22.8, "PBE0-D3(BJ)": -22.7, "r²SCAN-D4": -22.3, "ωB97M(2)": -23.9, "CCSD(T)": -22.8}, "200 °C": {"ωB97M-V": -13.4, "PBE0-D3(BJ)": -13.3, "r²SCAN-D4": -13.0, "ωB97M(2)": -14.2, "CCSD(T)": -13.4}, "300 °C": {"ωB97M-V": -7.2, "PBE0-D3(BJ)": -7.1, "r²SCAN-D4": -6.9, "ωB97M(2)": -7.9, "CCSD(T)": -7.2}, "400 °C": {"ωB97M-V": -2.9, "PBE0-D3(BJ)": -2.8, "r²SCAN-D4": -2.6, "ωB97M(2)": -3.5, "CCSD(T)": -2.9}}, "spread_across_methods_in_powers_of_ten": {"100 °C": 1.6, "200 °C": 1.2, "300 °C": 1.0, "400 °C": 0.9}, "°C_at_which_the_ceiling_on_the_forward_rate_reaches_0.01_per_s": {"ωB97M-V": 425, "PBE0-D3(BJ)": 425, "r²SCAN-D4": 415, "ωB97M(2)": 440, "CCSD(T)": 425}, "°C_at_which_Ir(acac)(cod) → Ir(CH3)(cod) + CH3C(O)CHCO_alone_would_split_1%_of_10_Pa_of_its_reactant_at_equilibrium": {"ωB97M-V": 545, "PBE0-D3(BJ)": 545, "r²SCAN-D4": 540, "ωB97M(2)": 565, "CCSD(T)": 550}}, "species": [{"species": "Ir(acac)(cod)", "spin_in_ωB97M-V": "singlet", "spins_relaxed_in_DFT": ["singlet"], "in_PBE0-D3(BJ)": {"ligands": [{"ligand": "acac", "count": 1, "distances_Å": {"Ir–O": [2.039, 2.039]}, "summed_bond_order": 0.74, "intrinsic_charge_e": -0.48}, {"ligand": "cod", "count": 1, "distances_Å": {"Ir–C": [2.08, 2.08, 2.093, 2.093]}, "summed_bond_order": 2.36, "intrinsic_charge_e": -0.25}], "centre's_charge_e": {"intrinsic": 0.73, "Bader": 0.78}, "dipole_moment_D": 1.96, "highest_filled_level_eV": -5.6, "orbital_gap_eV": 4.29, "zero_point_energy_kJ_per_mol": 780.5, "entropy_at_298_K_J_per_mol_K": 527, "atoms_Å": "Ir 0.000 0.000 0.000; C -4.221 0.583 0.652; H -4.159 1.548 1.158; H -5.086 0.576 -0.007; H -4.346 -0.177 1.425; C -2.939 0.331 -0.082; O -1.905 0.317 0.654; C -2.970 0.140 -1.464; H -3.939 0.185 -1.941; C -1.871 -0.104 -2.290; C -2.088 -0.284 -3.761; H -1.502 0.462 -4.302; H -1.713 -1.264 -4.060; H -3.135 -0.196 -4.043; O -0.661 -0.195 -1.919; C 0.515 -0.567 1.934; H -0.397 -0.803 2.479; C 0.804 0.806 1.756; H 0.086 1.508 2.173; C 2.213 1.345 1.587; H 2.287 2.321 2.071; H 2.918 0.697 2.111; C 2.588 1.475 0.109; H 3.676 1.418 -0.026; H 2.288 2.462 -0.251; C 1.887 0.452 -0.749; H 1.786 0.736 -1.794; C 1.817 -0.931 -0.463; H 1.659 -1.592 -1.312; C 2.494 -1.569 0.735; H 3.386 -0.997 1.000; H 2.849 -2.565 0.463; C 1.541 -1.672 1.929; H 0.998 -2.619 1.873; H 2.097 -1.692 2.875"}}, {"species": "Ir(acac)", "spin_in_ωB97M-V": "singlet", "spins_relaxed_in_DFT": ["singlet", "triplet", "quintet"], "in_PBE0-D3(BJ)": {"ligands": [{"ligand": "acac", "count": 1, "distances_Å": {"Ir–O": [1.887, 1.887]}, "summed_bond_order": 1.48, "intrinsic_charge_e": -0.31}], "centre's_charge_e": {"intrinsic": 0.31, "Bader": 0.53}, "atoms_Å": "Ir 0.000 0.000 0.000; C -3.886 -0.645 1.205; H -4.285 -0.944 2.171; H -4.330 0.310 0.916; H -4.177 -1.381 0.454; C -2.397 -0.520 1.241; O -1.873 -0.200 0.112; C -1.690 -0.741 2.424; H -2.290 -1.003 3.285; C -0.314 -0.669 2.648; C 0.257 -0.947 4.001; H 0.814 -0.077 4.353; H -0.522 -1.187 4.721; H 0.958 -1.782 3.942; O 0.568 -0.373 1.761"}}, {"species": "cod", "spin_in_ωB97M-V": "singlet", "in_PBE0-D3(BJ)": {"bond_lengths_Å": {"C–H": [1.09, 1.1], "C–C": [1.33, 1.5, 1.53]}, "atoms_Å": "C 0.000 0.000 0.000; H 0.542 -0.604 -0.724; C 0.739 0.800 0.763; H 1.810 0.787 0.573; C 0.301 1.754 1.836; H -0.476 1.320 2.462; H 1.148 1.934 2.502; C -0.153 3.109 1.292; H 0.690 3.571 0.765; H -0.362 3.780 2.135; C -1.325 3.129 0.363; H -1.431 4.064 -0.181; C -2.238 2.197 0.105; H -2.987 2.454 -0.639; C -2.364 0.813 0.674; H -3.401 0.489 0.560; H -2.170 0.803 1.745; C -1.480 -0.214 -0.034; H -1.699 -1.211 0.370; H -1.780 -0.263 -1.087"}}, {"species": "Ir(cod)", "spin_in_ωB97M-V": "doublet", "spins_relaxed_in_DFT": ["doublet"], "in_PBE0-D3(BJ)": {"ligands": [{"ligand": "cod", "count": 1, "distances_Å": {"Ir–C": [2.07, 2.071, 2.076, 2.076]}, "summed_bond_order": 2.64, "intrinsic_charge_e": -0.36}], "centre's_charge_e": {"intrinsic": 0.36, "Bader": 0.21}, "atoms_Å": "Ir 0.000 0.000 0.000; C 0.192 1.145 1.714; H -0.692 1.752 1.908; C 1.082 1.627 0.702; H 0.813 2.567 0.221; C 2.553 1.288 0.637; H 2.920 1.633 -0.332; H 3.117 1.847 1.394; C 2.853 -0.220 0.781; H 3.769 -0.450 0.233; H 3.060 -0.463 1.826; C 1.726 -1.107 0.283; H 1.967 -1.729 -0.580; C 0.689 -1.591 1.142; H 0.239 -2.546 0.874; C 0.561 -1.226 2.601; H -0.415 -1.584 2.938; H 1.306 -1.759 3.205; C 0.663 0.290 2.877; H 1.694 0.558 3.121; H 0.075 0.526 3.766"}}, {"species": "acac", "spin_in_ωB97M-V": "doublet", "in_PBE0-D3(BJ)": {"bond_lengths_Å": {"C–H": [1.08, 1.09], "C–C": [1.46, 1.5], "C–O": [1.22]}, "atoms_Å": "C 0.000 0.000 0.000; H -0.935 0.480 0.280; H 0.037 -1.022 0.381; H 0.848 0.515 0.453; C 0.118 0.008 -1.492; O -0.749 0.499 -2.202; C 1.276 -0.571 -2.166; H 1.235 -0.497 -3.248; C 2.431 -1.211 -1.556; C 3.485 -1.723 -2.500; H 3.055 -2.457 -3.186; H 4.295 -2.178 -1.937; H 3.875 -0.906 -3.112; O 2.542 -1.328 -0.346"}}, {"species": "Ir(cyclo[CH2CH2CHCHCH2CHCHCH])(acac)", "spin_in_ωB97M-V": "doublet", "spins_relaxed_in_DFT": ["doublet"], "in_PBE0-D3(BJ)": {"ligands": [{"ligand": "acac", "count": 1, "distances_Å": {"Ir–O": [2.035, 2.037]}, "summed_bond_order": 0.76, "intrinsic_charge_e": -0.47}, {"ligand": "cyclo[CH2CH2CHCHCH2CHCHCH]", "count": 1, "distances_Å": {"Ir–C": [2.079, 2.09, 2.103, 2.152]}, "summed_bond_order": 2.23, "intrinsic_charge_e": -0.27}], "centre's_charge_e": {"intrinsic": 0.74, "Bader": 0.78}, "atoms_Å": "Ir 0.000 0.000 0.000; C -4.029 0.017 -1.520; H -4.543 0.259 -0.588; H -4.617 -0.707 -2.079; H -3.951 0.943 -2.093; C -2.652 -0.483 -1.206; O -1.926 0.337 -0.564; C -2.280 -1.764 -1.620; H -3.023 -2.338 -2.154; C -1.043 -2.376 -1.410; C -0.820 -3.768 -1.918; H 0.029 -3.766 -2.604; H -1.694 -4.172 -2.423; H -0.554 -4.415 -1.080; O -0.044 -1.867 -0.814; C 1.637 -0.655 1.234; H 1.707 -1.739 1.240; C 1.380 -0.039 2.490; H 1.303 -0.667 3.370; C 0.878 1.368 2.541; H 1.688 2.106 2.520; H 0.350 1.533 3.481; C -0.084 1.584 1.381; H -1.121 1.718 1.679; C 0.278 2.069 0.106; H -0.519 2.544 -0.463; C 1.670 2.463 -0.313; H 1.941 3.442 0.101; H 1.663 2.581 -1.400; C 2.695 1.396 0.070; H 3.539 1.430 -0.622; H 3.111 1.593 1.060; C 2.079 0.009 0.045; H 2.470 -0.655 -0.721"}}, {"species": "H", "spin_in_ωB97M-V": "doublet"}, {"species": "Ir(CH3)(cod)", "spin_in_ωB97M-V": "singlet", "spins_relaxed_in_DFT": ["singlet"], "in_PBE0-D3(BJ)": {"ligands": [{"ligand": "CH3", "count": 1, "distances_Å": {"Ir–C": [2.052]}, "summed_bond_order": 0.7, "intrinsic_charge_e": -0.41}, {"ligand": "cod", "count": 1, "distances_Å": {"Ir–C": [2.032, 2.034, 2.131, 2.161]}, "summed_bond_order": 2.47, "intrinsic_charge_e": -0.21}], "centre's_charge_e": {"intrinsic": 0.62, "Bader": 0.49}, "atoms_Å": "Ir 0.000 0.000 0.000; C 1.127 -1.610 0.593; H 0.815 -1.888 1.611; H 2.217 -1.492 0.612; H 0.906 -2.472 -0.054; C 1.536 0.770 -1.083; H 2.313 0.027 -1.256; C 1.499 1.354 0.237; H 2.247 0.988 0.938; C 1.035 2.777 0.495; H 1.601 3.196 1.329; H 1.274 3.397 -0.372; C -0.464 2.843 0.812; H -0.871 3.820 0.527; H -0.602 2.759 1.893; C -1.245 1.722 0.168; H -2.161 1.446 0.692; C -1.166 1.375 -1.192; H -2.016 0.843 -1.615; C -0.298 2.122 -2.182; H -0.196 3.162 -1.866; H -0.795 2.153 -3.154; C 1.083 1.471 -2.336; H 1.043 0.721 -3.130; H 1.830 2.211 -2.652"}}, {"species": "CH3C(O)CHCO", "spin_in_ωB97M-V": "singlet", "in_PBE0-D3(BJ)": {"bond_lengths_Å": {"C–H": [1.08, 1.09], "C–C": [1.32, 1.47, 1.51], "C–O": [1.15, 1.21]}, "atoms_Å": "C 0.000 0.000 0.000; H -0.542 -0.841 -0.424; H 0.526 0.530 -0.798; H 0.750 -0.366 0.705; C -0.971 0.925 0.684; O -2.165 0.742 0.661; C -0.413 2.088 1.390; H -1.083 2.780 1.883; C 0.881 2.327 1.450; O 2.015 2.519 1.491"}}], "relaxed_again_in_plane_waves": {"method": "From the same search, relaxed in rev-vdW-DF2 with the spin held, and with vibrations by finite differences. Its entropy is harmonic, at 1 bar, with softer modes raised to 50 cm⁻¹.", "species": [{"species": "Ir(acac)(cod)", "in_rev-vdW-DF2": {"spin": "singlet", "entropy_at_298_K_J_per_mol_K": 547, "wavenumbers_cm⁻¹_(imaginary_as_negative)": "48 48 70 78 108 129 156 167 168 172 204 253 267 275 279 335 402 409 425 444 489 507 529 533 594 615 654 673 678 694 772 779 800 818 829 861 888 904 924 938 960 963 989 991 992 1004 1011 1016 1018 1060 1066 1138 1156 1167 1189 1196 1210 1220 1259 1281 1285 1310 1312 1346 1346 1347 1349 1390 1418 1421 1422 1425 1426 1440 1444 1446 1447 1466 1522 1534 2900 2902 2945 2953 2954 2954 2954 2955 2978 2986 2997 2998 3009 3010 3011 3013 3052 3053 3107"}}]}, "run_times": ["search over shapes, conformers and spins, with the learned potential OrbMol-v2, 3 runs (25 to 35 atoms): 84 to 216 s each on 16 vCPUs (AMD EPYC, Intel Xeon).", "rev-vdW-DF2 relaxations and vibrations in plane waves, in the DFT code (35 atoms): 2,000 s on 16 vCPUs (AMD EPYC).", "single points in four functionals in plane waves, in the DFT code, 5 runs (25 to 35 atoms): 92 to 150 s each on 16 vCPUs (AMD EPYC).", "PBE0-D3(BJ) relaxations and vibrations, in the DFT code, 3 runs (25 to 35 atoms): 250 to 787 s each on 16 vCPUs (AMD EPYC).", "single points in four functionals, with PBE0's charges and bond orders, in the DFT code, 4 runs (25 to 35 atoms): 335 to 430 s each on 16 vCPUs (AMD EPYC).", "survey of the ways to fall apart, with the learned potential OrbMol-v2 (35 atoms): 97 s on 16 vCPUs (AMD EPYC).", "PBE0 single points without and with spin–orbit coupling, in the DFT code, 3 runs (34 to 35 atoms): 24 to 184 s each on 16 vCPUs (AMD EPYC).", "CCSD(T) in a triple-zeta basis, and MP2 in a quadruple-zeta one, in the DFT code, 4 runs (21 to 35 atoms): 42 to 152 s each on one H200.", "search over shapes, conformers and spins, with the learned potential OrbMol-v2, 5 runs (10 to 21 atoms): 22 to 55 s each on 4 vCPUs (AMD EPYC, Intel Xeon).", "PBE0-D3(BJ) relaxations and vibrations, in the DFT code, 3 runs (15 to 21 atoms): 38 to 817 s each on 8 vCPUs (AMD EPYC).", "single points in four functionals, with PBE0's charges and bond orders, in the DFT code, 3 runs (15 to 21 atoms): 87 to 816 s each on 8 vCPUs (AMD EPYC).", "PBE0 single points without and with spin–orbit coupling, in the DFT code, 4 runs (15 to 25 atoms): 6 to 111 s each on 8 vCPUs (AMD EPYC).", "CCSD(T) in a triple-zeta basis, and MP2 in a quadruple-zeta one, in the DFT code, 3 runs (14 to 20 atoms): 229 to 373 s each on 16 vCPUs (AMD EPYC).", "single points in four functionals in plane waves, in the DFT code, 6 runs (1 to 21 atoms): 71 to 311 s each on 8 vCPUs (AMD EPYC).", "PBE0-D3(BJ) relaxations and vibrations, in the DFT code, 3 runs (1 to 14 atoms): 3 to 58 s each on 4 vCPUs (AMD EPYC).", "single points in four functionals, with PBE0's charges and bond orders, in the DFT code, 3 runs (1 to 14 atoms): 4 to 64 s each on 4 vCPUs (AMD EPYC).", "PBE0 single points without and with spin–orbit coupling, in the DFT code, 3 runs (1 to 14 atoms): 4 to 105 s each on 4 vCPUs (AMD EPYC).", "CCSD(T) in a triple-zeta basis, and MP2 in a quadruple-zeta one, in the DFT code (1 atoms): 2 s on 4 vCPUs (AMD EPYC).", "search for a saddle point, with the learned potential OrbMol-v2 (35 atoms): 868 s on 16 vCPUs (AMD EPYC).", "CCSD(T) in a triple-zeta basis, and MP2 in a quadruple-zeta one, in the DFT code (10 atoms): 28 s on 8 vCPUs (AMD EPYC).", "PBE0-D3(BJ) saddle search and vibrations, in the DFT code (35 atoms): 361 s on 16 vCPUs (AMD EPYC)."]}